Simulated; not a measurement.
{"formula": "LiLaMo2O8", "space_group": "I-4", "property": "band gap", "method": {"name": "HSE06, without phonons or spin–orbit coupling, but for the values that name the coupling", "program": "dft"}, "notes": ["Coordinates of k are in the reciprocal axes of the conventional cell."], "caution": "The crystal's structure or ground state is in some doubt; see the notes after the results.", "structure": {"cell": {"a": 5.305, "c": 11.429}, "sites": [["Li", "2a", 0, 0, 0], ["La", "2c", 0, 0.5, 0.25], ["Mo", "2b", 0, 0, 0.5], ["Mo", "2d", 0, 0.5, 0.75], ["O", "8g", 0.1437, 0.258, 0.8345], ["O", "8g", 0.1489, 0.7648, 0.4141]], "relaxed_in": "r²SCAN", "starting_structure": "a calculated one from the Alexandria database"}, "values": {"band_gap_eV": 4.99, "gap_type": "indirect, but nearly direct", "valence_top_at": "Γ", "conduction_bottom_at": "zone-boundary point k = (0, 0, 1)", "least_direct_gap_eV": 5.0, "least_direct_gap_at": "Γ", "band_gap_with_spin_orbit_eV": 4.98}, "ground_state": {"method": "r²SCAN", "program": "dft", "energy_above_hull_meV_per_atom": 14, "band_gap_eV": 3.94, "magnetic_order": "none"}, "notes_on_the_results": {"notes": ["The gap with spin–orbit coupling is HSE06's, less the 0.01 eV that the coupling takes from the gap in r²SCAN on this structure.", "The remaining notes are on the crystal's structure and ground state.", "Another structure of this formula, one from the Materials Project in space group Pbca, lies 14 meV per atom below the crystal."], "on_the_method": {"known_error": "In our tests on 35 oxides of early transition metals to which it gave over 4 eV, HSE06's gap was always wider than the measured one, mostly an edge of absorption, by 1.0 eV on average."}}, "run_times": {"this_property": ["HSE06 single point with band energies (12 atoms, 32 k-points, bands at 4 k-points): 17 s on 16 vCPUs (Intel Xeon).", "r²SCAN+SOC single point with band energies (12 atoms, 75 k-points, with a search for the band edges over many further k-points): 15 s on 16 vCPUs (AMD EPYC).", "Together these used 8.5 vCPU-minutes.", "Of these, the runs added for a study of the band edges with spin–orbit coupling (methods run: r²SCAN+SOC) used 4.0 vCPU-minutes.", "A calculation may also rest on runs that weren't added for it."]}}